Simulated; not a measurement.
{"material": "amorphous Mo₆₂B₃₈", "nominal_atomic_percent": {"B": 38.0, "Mo": 62.0}, "how_its_cells_were_made": "The learned potential PET-MAD-S 1.6 cooled 6 melts of about 100 atoms (starting temperature 3500 to 3900 K) at 95 to 110 K/ps, with its pressure corrected to DFT's, to 45% of their starting temperature, and then to 300 K in a few ps. VASP, in r²SCAN at one k-point, without spin, then relaxed each glass's atoms and volume at 0 K. So fast a quench leaves more disorder than a real glass has, and the composition may really crystallise or unmix.", "cell": "Number 1 of 6. One cell's values scatter about the glass's.", "atoms_in_the_cell": {"B": 38, "Mo": 62}, "structure": {"method": "A learned potential's quench, relaxed in r²SCAN by VASP.", "cubic_cell_side_angstrom": 10.688, "positions_angstrom": {"B": [[8.65, 5.07, 1.63], [1.1, 8.39, 8.71], [4.51, 9.63, 7.58], [7.08, 10.24, 0.65], [4.07, 4.67, 0.63], [7.0, 2.92, 0.0], [7.37, 0.54, 2.07], [0.06, 8.11, 1.39], [8.58, 8.42, 9.31], [3.43, 9.41, 1.77], [10.28, 0.5, 1.53], [8.27, 5.73, 7.71], [3.51, 0.36, 7.36], [9.7, 0.34, 8.98], [9.98, 0.56, 7.25], [10.11, 5.26, 0.58], [2.38, 0.57, 10.22], [6.24, 9.72, 6.89], [4.34, 2.14, 4.71], [4.12, 5.75, 7.32], [0.53, 4.04, 3.34], [2.06, 6.0, 3.8], [4.8, 5.44, 5.77], [3.61, 0.17, 0.76], [0.67, 5.06, 4.75], [0.9, 7.35, 7.23], [3.2, 6.24, 0.19], [6.49, 1.58, 9.49], [0.92, 5.71, 7.95], [4.85, 5.78, 10.14], [8.01, 2.45, 4.73], [5.8, 8.65, 8.25], [7.24, 2.92, 8.6], [5.61, 7.64, 3.68], [6.53, 4.84, 3.2], [2.28, 10.13, 4.62], [9.9, 4.74, 7.92], [0.57, 1.65, 6.86]], "Mo": [[6.05, 3.67, 4.98], [2.02, 4.67, 1.65], [0.5, 1.55, 10.53], [6.92, 9.14, 4.7], [4.84, 7.36, 1.27], [7.45, 6.9, 2.73], [4.66, 3.36, 2.55], [2.42, 1.39, 5.75], [3.5, 0.74, 2.99], [6.81, 6.96, 9.42], [1.02, 3.83, 6.81], [8.8, 4.57, 3.95], [7.46, 10.2, 8.98], [9.15, 0.72, 3.44], [8.06, 0.43, 6.11], [1.25, 0.01, 8.28], [1.02, 9.73, 2.64], [10.07, 3.29, 1.65], [9.86, 6.77, 8.84], [1.02, 6.78, 10.56], [5.12, 3.42, 9.61], [7.01, 6.22, 5.14], [1.17, 1.81, 2.78], [5.63, 1.39, 0.97], [3.94, 7.41, 8.84], [2.56, 9.09, 10.38], [5.3, 9.33, 10.44], [5.77, 9.6, 2.41], [1.0, 7.95, 4.73], [6.39, 5.05, 0.95], [4.58, 10.49, 5.4], [8.21, 3.69, 6.69], [0.53, 4.14, 9.74], [5.0, 7.68, 6.25], [9.92, 6.16, 6.11], [9.78, 2.43, 8.29], [2.26, 7.39, 2.02], [5.98, 1.74, 7.16], [2.57, 3.67, 4.31], [8.78, 7.06, 0.54], [7.5, 2.94, 2.34], [3.62, 8.56, 3.9], [2.41, 2.29, 8.5], [4.38, 0.69, 9.29], [9.29, 8.47, 4.52], [8.76, 9.35, 1.96], [2.45, 8.98, 6.75], [8.5, 1.2, 0.19], [9.99, 9.04, 7.39], [10.45, 6.26, 2.72], [6.25, 1.21, 3.92], [10.35, 2.6, 4.96], [8.36, 4.49, 9.74], [6.11, 4.96, 7.71], [2.92, 4.91, 9.02], [4.39, 5.78, 3.58], [2.99, 2.48, 0.53], [7.69, 7.93, 7.11], [3.97, 3.55, 6.74], [0.22, 10.61, 5.32], [2.39, 6.03, 6.12], [10.28, 9.41, 10.34]]}}, "density": {"method": "The volume that VASP's r²SCAN gave after the learned potential's quench.", "known_error": "Against 31 measured amorphous metals it was 3% high on average, and its root-mean-square error in a change was 9%.", "g_per_cm3": 8.65}, "resistivity": {"method": "Calculated by the Kubo–Greenwood formula, in r²SCAN without spin, by our plane-wave PAW DFT code, at 500 eV on a shifted 3×3×3 mesh. The formula's delta function is broadened to a half-width of 0.1 eV at 1/e of its height. The conductivity is averaged over the axes. The structure is VASP's relaxed one, with no thermal motion, so the temperature enters only by the Fermi function. Spin–orbit coupling, localisation beyond the cell, and a real sample's impurities, voids and surfaces are left out.", "known_error": "It narrowly missed our bar on 93 measured amorphous metals with under 40% of Mn, Fe and Co. It was about 10% low on average, and the root-mean-square error of the logarithm was 26% (32% among films), against 53% for one constant. By a split made afterwards, the 71 that are based on transition metals give 21% against 28%, with 83% of clearly different pairs in the right order, where our bar is 85%. All ten that measure over 300 µΩ cm came out at 0.4 to 0.7 of that. Only one of the 93 held nitrogen, and none was a boride or phosphide of an early transition metal.", "cautions": ["Some of these results are doubtful; see the notes after them."], "at_300_k_microohm_cm": 148.0, "at_other_broadenings_microohm_cm": {"0.05 eV": 152.0, "0.2 eV": 139.0, "0.4 eV": 134.0}, "notes_on_the_results": {"cautions": ["In this cell, the program found no broadening at which the conductivity is level at 300 K.", "Among the checked alloys that were calculated at 100 to 200 µΩ cm, one constant did as well as this method (22%), so a small difference from another such alloy may not be real."]}}, "density_of_states": {"method": "Our sums over the same levels, in r²SCAN without spin, by our plane-wave PAW DFT code, each broadened by exp(−x²/s²) with s = 0.15 eV, and counting both spins.", "known_error": "It wasn't checked against measurements. A measured Sommerfeld coefficient is larger than the bare one, by the electrons' coupling to vibrations and spins.", "at_the_fermi_level_per_ev_and_atom": 0.5}, "run_times": ["r²SCAN ground state and Kubo–Greenwood sums in our DFT code (100 atoms): 122 s on 16 vCPUs (AMD EPYC)."]}